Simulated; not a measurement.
{"formula": "BiOSe", "space_group": "I4/mmm", "property": "vacancy", "of": {"defect": "Se vacancy", "charge": 0}, "method": {"name": "r²SCAN supercell, relaxed in a fixed cell", "program": "dft", "known_error": "In 25 pure metals the vacancy's energy was 0.3 eV from the measured one on average and up to 1.1 eV off, and five vacancies other than O's in compounds with a gap were 0.2 to 1.1 eV too low; no alloy or metallic compound was checked, and of magnetic compounds only two oxides, whose O vacancies were 0.3 and 0.9 eV too high."}, "notes": ["It is in a supercell of 60 atoms that repeats every 10.0 Å.", "Only the neutral defect was calculated, though in a crystal with a gap a charged one may cost less.", "The values leave out spin–orbit coupling.", "The remaining notes are on the crystal's structure and ground state.", "With spin–orbit coupling a gap in r²SCAN is usually too narrow, so it needn't be nearer the real one than the gap without."], "caution": "Some of these results are doubtful; see the notes after them.", "structure": {"cell": {"a": 3.994, "c": 15.541}, "sites": [["Bi", "4e", 0, 0, 0.1694], ["O", "4d", 0, 0.5, 0.25], ["Se", "4e", 0, 0, 0.4245]], "relaxed_in": "r²SCAN", "starting_structure": "a calculated one from the Alexandria database"}, "values": {"formation_energy_with_its_atom_put_in_its_element_eV": 0.37, "the_same_with_no_atom_moved_eV": 0.96, "element_as": "trigonal Se (space group P3_121)", "change_of_net_moment_muB": 0.0}, "ground_state": {"method": "r²SCAN", "program": "dft", "energy_above_hull_meV_per_atom": 39, "magnetic_order": "none"}, "notes_on_the_results": {"notes": ["Relaxing moves the nearest atom, Se, by 0.08 Å inwards.", "The crystal's gap in r²SCAN is 0.64 eV, and the vacancy leaves no level deep in it, and no free electrons or holes.", "A learned potential (PET-OMat) gave DFT its first guess, and found no other low minimum by pushing the atoms around this vacancy.", "The crystal lies above a mixture that has elemental Se, so Se's chemical potential in it may be above the element's, which would raise the energy by as much.", "The remaining notes are on the crystal's structure and ground state.", "Spin–orbit coupling narrows the gap in r²SCAN little, if at all. In our tests on such compounds of Pb, Bi or Po, that gap was typically 20 to 30% narrower than HSE06's, which may itself be too wide."]}, "run_times": {"this_property": ["The learned potential PET-OMat, relaxations of a supercell with a vacancy (59 atoms, 1 defect position): 23 s on 16 vCPUs (Intel Xeon).", "r²SCAN relaxation in a fixed cell, 2 runs (8 k-points): 46 s (60 atoms, 6 steps) and 50 s (59 atoms, 5 steps) on 16 vCPUs (AMD EPYC).", "r²SCAN single point, 4 runs (59 atoms): from 22 s (8 k-points) to 93 s (36 k-points) on 16 vCPUs, summing to 3.5 min.", "r²SCAN single point, 2 runs (6 atoms): 7 s (80 k-points) and 36 s (360 k-points) on 4 vCPUs (AMD EPYC).", "Together these used 90 vCPU-minutes.", "Its runs, timed or not, include those on the perfect crystal, but not any shared ones behind its element's energy."]}}